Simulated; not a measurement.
{"step": "CH3CHCHC* → CH2CHCHC* + H*", "face": "Al₃Sc(111)", "about": "Part of a network of reactions for the thermal atomic layer deposition of Al3Sc on itself. The slab was cut from the crystal at rev-vdW-DF2's lattice (a = 4.094 Å), and is 7.3 Å thick, with its lowest 50% of atoms held and Al and Sc outermost. In rev-vdW-DF2 it had the lowest surface energy of 9 endings of 5 low-index faces that aren't polar, each in its smallest cell, at chemical potentials midway between those of the film's equilibria with its two neighbouring solids. In rev-vdW-DF2's tests of this slab with Cl, CO and an adatom, a finer k-mesh than the energies' moved an energy of adsorption by up to 0.03 eV (2.3%), a wider cell (where the site was the same) by 0.04 eV (2.8%), and more held layers by 0.11 eV (7.6%), where the percentages are of those energies' mean size.", "method": "Plane-wave PAW DFT in our DFT code. rev-vdW-DF2 made the structures and vibrations, from starts that learned potentials proposed, and r²SCAN+rVV10, optB88-vdW and RPBE are single points on those structures. optB88-vdW is close kin to rev-vdW-DF2, so their agreement shows little, and RPBE has no dispersion, so it binds large fragments too weakly. A star marks what is adsorbed. Each fragment is alone in its cell on a clean face, where a film that grows is crowded and rough. Energies are electronic, with no zero-point energy unless they say so. The slab is Al48Sc16, with its lowest 32 atoms held, in a cell of 1.16 nm² by 25 Å, with a dipole correction. Its k-mesh is 2×2 shifted for structures and 3×3 shifted for energies, which are extrapolated from a Gaussian smearing of 0.2 eV. Each energy had a search for lower electronic states. rev-vdW-DF2's also tested for a magnet, and the other methods have spin only where it found one. Wavenumbers are with the slab held still, so by the reduced mass the stretch of a bond to one of its atoms is too low, by up to about half where that atom is much the lighter. Reactants and products are each at their lowest found, and apart, from runs that aren't among those timed here. Atoms count as bonded within 1.22 times the sum of their covalent radii plus 0.1 Å, and hollows of different stacking aren't told apart.", "search": "The learned potential PET-MAD began 18 scans and 40 guesses with the bonds half made, and refined the lowest, which it also tried at 24 other places. Another learned potential climbed from 32 copies of the lowest tops. DFT tried 4 of the lowest paths, and a lower one may exist. Moves between sites and conformers are taken to be faster than the step. One calculator jumped between all these structures, which is the likely cause of any warning on its trajectory's energy.", "known_errors": ["Against 15 barriers of small molecules on Ru, Rh, Ir and NiAl, derived from measurements (three are those of functionals that match molecular beams, one of them RPBE), the mean absolute error was 0.41 eV (46% of the mean size) in rev-vdW-DF2, 0.50 (55%) in r²SCAN+rVV10, 0.35 (39%) in optB88-vdW and 0.16 (18%) in RPBE. On average rev-vdW-DF2 put the 7 from the gas 0.56 eV (77%) too low, the 5 splittings on the surface 0.29 eV (31%) too low and the 3 recombinations 0.28 eV (22%) too high. In rev-vdW-DF2, 29 differences between them of over 0.2 eV (0.87 on average) were 58% off, and 86% had the right sign. So rev-vdW-DF2 missed our pass mark (0.2 eV and 25%, with differences under 50% off and 85% right in sign). RPBE met it. Trends between faces are barely tested. No measured case had a halogen, a precursor or a large ligand, or was on Mo or a silicide.", "A random 162 steps were searched again on PET-MAD alone, about three times as hard and from another seed. In rev-vdW-DF2 its top was over 0.1 eV lower (about 14% of a typical barrier) in 24, and that much higher in 11. Only 10 of the lower ones were converged saddles that lead to the products, and those were at most 0.5 eV lower.", "As a test of the program alone, VASP made r²SCAN+rVV10 single points on the same structures for 1099 steps of smaller fragments without spin. Its barriers differed from our DFT code's by a mean 0.004 eV (0.6% of their mean size), and by at most 0.03."], "outcome": "The top is a saddle that was converged on DFT's forces, with a negative curvature along its mode. DFT relaxations from its two sides gave the structures before and after it. Those could stop at 0.05 eV/Å, so either may be a shelf and no true minimum.", "top_above_the_reactants_eV": {"rev-vdW-DF2": 0.81, "r²SCAN+rVV10": 0.82, "optB88-vdW": 0.85, "RPBE": 1.03, "range": "0.22 eV, 25% of their mean size (0.04 eV without RPBE)"}, "reaction_energy_eV": {"rev-vdW-DF2": -0.15, "r²SCAN+rVV10": -0.22, "optB88-vdW": -0.13, "RPBE": 0.14, "range": "0.36 eV, 225% of their mean size (0.09 eV without RPBE)", "signs": "differ, but only by RPBE's"}, "rates": {"about": "By transition-state theory, at kT/h over the highest in free energy of the top and the two sides, with no tunnelling, diffusion or count of equivalent paths. Where two fragments meet, a constant is per site, and is to be multiplied by both coverages. The adsorbate's atoms vibrate harmonically on a rigid slab, with imaginary modes and those under 50 cm⁻¹ raised to that, which understates the entropy of what is loosely bound.", "°C": [200, 300, 400], "forward": {"rev-vdW-DF2_zero_point_change_to_the_top_eV": -0.15, "rev-vdW-DF2_prefactor_over_the_top_at_300_°C_per_s": "1.2e+12", "log10_rate_constant_per_s": {"rev-vdW-DF2": [5.1, 6.3, 7.2], "r²SCAN+rVV10": [5.0, 6.2, 7.2], "optB88-vdW": [4.7, 6.0, 6.9], "RPBE": [2.7, 4.4, 5.6], "range": [2.4, 1.9, 1.6], "range_without_RPBE": [0.4, 0.3, 0.3]}}, "backward": {"rev-vdW-DF2_zero_point_change_to_the_top_eV": -0.03, "rev-vdW-DF2_prefactor_over_the_top_at_300_°C_per_s": "2.0e+13", "log10_rate_constant_per_s": {"rev-vdW-DF2": [3.3, 5.1, 6.4], "r²SCAN+rVV10": [2.5, 4.4, 5.8], "optB88-vdW": [3.1, 5.0, 6.3], "RPBE": [4.0, 5.7, 6.9], "range": [1.5, 1.3, 1.1], "range_without_RPBE": [0.8, 0.7, 0.6]}}}, "in_rev-vdW-DF2": {"apart": {"CH3CHCHC*": "C to 2 Al and 1 Sc; C to 1 Sc (×2)", "CH2CHCHC*": "C to 2 Al and 1 Sc; C to 1 Sc (×2); C to 1 Al and 1 Sc", "H*": "H to 2 Al and 1 Sc"}, "along_the_path": {"before": {"eV_against_the_top_on_the_structures_mesh": -0.61, "parting_C6–H8_Å": 1.1, "bonded": "C to 2 Al and 1 Sc; C to 1 Sc"}, "top": {"eV_against_the_top_on_the_structures_mesh": 0.0, "parting_C6–H8_Å": 1.68, "bonded": "C to 2 Al and 1 Sc; C to 1 Sc (×3); H to 1 Al and 1 Sc"}, "after": {"eV_against_the_top_on_the_structures_mesh": -0.12, "parting_C6–H8_Å": 2.3, "bonded": "C to 2 Al and 1 Sc; C to 1 Sc (×2); H to 2 Al and 1 Sc"}}, "at_the_top": {"bonds_to_the_slab_Å": {"C1–Al(s)": [1.99, 2.0], "C1–Sc(s)": [2.28], "C2–Sc(s)": [2.45], "C4–Sc(s)": [2.52], "C6–Sc(s)": [2.69], "H8–Al(s)": [1.95], "H8–Sc(s)": [2.01]}, "own_bonds_Å": {"C1–C2": 1.4, "C2–H3": 1.1, "C2–C4": 1.43, "C4–H5": 1.09, "C4–C6": 1.4, "C6–H7": 1.09, "C6–H9": 1.09}, "bader_charge_e": -2.37, "bader_charges_e": {"C1": -1.57, "C2": -0.11, "H3": 0.01, "C4": -0.12, "H5": 0.04, "C6": -0.11, "H7": 0.05, "H8": -0.6, "H9": 0.04}, "work_function_eV": {"clean": 4.43, "with_it": 4.14}, "d_band_centre_of_the_bonded_atoms_when_clean_eV": 1.95, "largest_move_of_a_slab_atom_Å": 0.31, "wavenumbers_cm-1": "789i 97 160 214 240 325 364 427 455 536 677 772 863 888 969 1049 1064 1198 1232 1251 1373 1382 1469 2946 3023 3065 3113", "structure_Å": "C1 0.00 0.00 1.25; C2 0.60 0.89 2.15; H3 1.64 0.72 2.47; C4 0.03 2.11 2.61; H5 0.70 2.87 3.04; C6 -1.34 2.39 2.50; H7 -1.73 3.32 2.92; H8 -1.83 2.78 0.95; H9 -2.04 1.55 2.51; Sc(s) -0.20 1.96 0.10; Al(s) -1.56 -0.66 0.21; Al(s) 1.35 -0.75 -0.01; Al(s) -3.13 1.89 -0.19"}}, "run_times": ["a search for a fragment's poses with the learned potential PET-MAD (73 atoms): 481 s on 16 vCPUs (AMD EPYC).", "a search for a step's saddles with the learned potential PET-MAD (73 atoms): 1,061 s on 16 vCPUs (AMD EPYC).", "rev-vdW-DF2 search for a saddle and its ends in our DFT code, with the learned potential PET-MAD choosing the steps, 2 runs (73 atoms): 214 to 787 s each on 16 vCPUs (AMD EPYC).", "rev-vdW-DF2 relaxation of a slab in our DFT code (64 atoms): 17 s on 16 vCPUs (AMD EPYC).", "rev-vdW-DF2 single point on a slab in our DFT code, with a search for lower electronic states, 3 runs (64 to 73 atoms): 14 to 264 s each on 16 vCPUs (AMD EPYC).", "r²SCAN+rVV10 single point on a slab in our DFT code, with a search for lower electronic states, 2 runs (64 to 73 atoms): 59 to 100 s each on 16 vCPUs (AMD EPYC).", "optB88-vdW single point on a slab in our DFT code, with a search for lower electronic states, 2 runs (64 to 73 atoms): 23 to 35 s each on 16 vCPUs (AMD EPYC).", "RPBE single point on a slab in our DFT code, with a search for lower electronic states, 2 runs (64 to 73 atoms): 12 to 27 s each on 16 vCPUs (AMD EPYC).", "searches for saddles and their ends with a learned potential, and not DFT (73 atoms): 25 s on one shared H100.", "rev-vdW-DF2 force constants of an adsorbate by finite differences in our DFT code, 2 runs (73 atoms): 299 to 335 s each on 16 vCPUs (AMD EPYC)."]}